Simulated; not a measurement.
{"step": "SiHCl3* → SiCl3* + H*", "covered_by": "Si*, 3 in the cell, or 2.6 a nm²", "face": "NiSi(111)", "about": "Part of a network of reactions for the thermal atomic layer deposition of NiSi on itself. The slab was cut from the crystal at rev-vdW-DF2's lattice (a = 5.156, b = 3.364, c = 5.600 Å), and is 8.2 Å thick, with its lowest 57% of atoms held and Ni and Si outermost. In rev-vdW-DF2 it had the lowest surface energy, by only 1 to 3%, of 39 endings of 9 low-index faces that aren't polar, each in its smallest cell, at chemical potentials midway between those of the film's equilibria with its two neighbouring solids. In rev-vdW-DF2's tests of this slab with Cl, CO and an adatom, a finer k-mesh than the energies' moved an energy of adsorption by up to 0.01 eV (0.8%), a wider cell (where the site was the same) by 0.009 eV (0.7%), and more held layers by 0.03 eV (2.3%), where the percentages are of those energies' mean size.", "method": "Plane-wave PAW DFT in our DFT code. rev-vdW-DF2 made the structures and vibrations, from starts that learned potentials proposed, and r²SCAN+rVV10, optB88-vdW and RPBE are single points on those structures. optB88-vdW is close kin to rev-vdW-DF2, so their agreement shows little. RPBE has no dispersion, so it binds large fragments too weakly, to the slab and to each other. A star marks what is adsorbed. Energies are electronic, with no zero-point energy unless they say so. PET-MAD ran with D3 dispersion. The slab is Ni42Si48, with its lowest 51 atoms held, in a cell of 1.16 nm² by 25 Å, with a dipole correction. Its k-mesh is 2×2 shifted for structures and 3×3 shifted for energies, which are extrapolated from a Gaussian smearing of 0.2 eV. Each energy had a search for lower electronic states. rev-vdW-DF2's also tested for a magnet, and the other methods have spin only where it found one. In a bond or a structure the slab's atoms are marked (s) and the layer's (l), and z is from the slab's highest atom under the layer alone. Atoms count as bonded within 1.22 times the sum of their covalent radii plus 0.1 Å, and hollows of different stacking aren't told apart. Wavenumbers are with the slab held still, so by the reduced mass the stretch of a bond to one of its atoms is too low, by up to about half where that atom is much the lighter. The layer is held still too, so the stretch of a heavy atom's bond to one of its light atoms can be several times too low. The layer serves as the surface. Its atoms stay near their places in the lowest arrangement found in which all touch the slab, and none of the slab's moves by over about 1.8 Å. Each energy is taken against that layer alone. Whatever the equation names is added to the whole layer. Whether such a layer would form, or last at a process's temperature, isn't tested here. Each reactant and product is at its lowest found, in a cell of its own with the whole layer. But SiHCl3* was sought by landing the free molecule, so a lower form may lie behind a barrier. A path may pass through such a form, and the values still count from the given one.", "the_layer_alone_in_rev-vdW-DF2": {"copies_by_their_bonds": {"Si to 2 Ni and 3 Si": 3}}, "search": "The learned potential PET-MAD began 18 scans and 40 guesses with the bonds half made, and refined the lowest. DFT tried 3 of its lowest paths, and a lower one may exist. Moves between sites are taken to be faster than the step.", "known_errors": ["Against 15 barriers of small molecules on Ru, Rh, Ir and NiAl, derived from measurements (three are those of functionals that match molecular beams, one of them RPBE), the mean absolute error was 0.41 eV (46% of the mean size) in rev-vdW-DF2, 0.50 (55%) in r²SCAN+rVV10, 0.35 (39%) in optB88-vdW and 0.16 (18%) in RPBE. On average rev-vdW-DF2 put the 7 from the gas 0.56 eV (77%) too low, the 5 splittings on the surface 0.29 eV (31%) too low and the 3 recombinations 0.28 eV (22%) too high. In rev-vdW-DF2, 29 differences between them of over 0.2 eV (0.87 on average) were 58% off, and 86% had the right sign. So rev-vdW-DF2 missed our pass mark (0.2 eV and 25%, with differences under 50% off and 85% right in sign). RPBE met it. Trends between faces are barely tested. No measured case had a halogen, a precursor or a large ligand, or was on Mo or a silicide.", "That check is of clean faces. Among spectators only two values were checked, water's binding among O on Ru and CO's barrier to burning among O on Rh (with 0.44 of a layer, against the measured 0.5), and the mean absolute error was 0.18 eV (20% of the mean size) in rev-vdW-DF2, 0.33 (37%) in r²SCAN+rVV10, 0.18 (21%) in optB88-vdW and 0.27 (30%) in RPBE. These are too few for a pass.", "A lower arrangement may exist. A fragment that is no step's reactant has seldom had such a start.", "Of 161 random states and tops on covered faces, a search twice as long from another seed found one lower by over 0.1 eV for 29 (18%), by 1.12 eV at most, and only a higher one for 25. It found one for 1 of the 2 that had none.", "In 14 random cases with no spin in the narrower cells, VASP's r²SCAN+rVV10 gave the saddles' heights over their two ends within 0.008 eV of this program's on average (1.0% of their mean size), and 0.04 eV at worst."], "outcome": "The top is a saddle that was converged on DFT's forces, with a negative curvature along its mode. DFT relaxations from its two sides gave the structures before and after it. Those could stop at 0.05 eV/Å, so either may be a shelf and no true minimum.", "top_above_the_reactants_eV": {"covered": {"rev-vdW-DF2": 0.44, "r²SCAN+rVV10": 0.47, "optB88-vdW": 0.52, "RPBE": 0.74, "range": "0.30 eV, 55% of their mean size (0.08 eV without RPBE)"}, "clean": {"rev-vdW-DF2": 0.3, "r²SCAN+rVV10": 0.28, "optB88-vdW": 0.36, "RPBE": 0.51}}, "top_above_the_free_molecule_eV": {"covered": {"rev-vdW-DF2": 0.03, "r²SCAN+rVV10": 0.06, "optB88-vdW": 0.0, "RPBE": 0.98, "range": "0.98 eV, 366% of their mean size (0.06 eV without RPBE)", "signs": "too near zero to tell"}, "clean": {"rev-vdW-DF2": -0.11, "r²SCAN+rVV10": -0.15, "optB88-vdW": -0.13, "RPBE": 0.72}}, "rise_of_the_top_from_the_clean_face_eV": {"rev-vdW-DF2": 0.14, "r²SCAN+rVV10": 0.2, "optB88-vdW": 0.13, "RPBE": 0.26, "range": "0.13 eV, 71% of their mean size (0.07 eV without RPBE)", "signs": "agree"}, "rates": {"about": "By transition-state theory, at kT/h over the highest in free energy of the top and the two sides, with no tunnelling, diffusion or count of equivalent paths. Where two fragments meet, a constant is per site, and is to be multiplied by both coverages. The adsorbate's atoms vibrate harmonically on a rigid slab, with imaginary modes and those under 50 cm⁻¹ raised to that, which understates the entropy of what is loosely bound. They leave out the layer's own vibrations and the entropy of its arrangements. The products apart have no energy here, so no rise to them is counted.", "°C": [200, 300, 400], "forward": {"rev-vdW-DF2_zero_point_change_to_the_top_eV": -0.05, "rev-vdW-DF2_prefactor_over_the_top_at_300_°C_per_s": "5.5e+11", "log10_rate_constant_per_s": {"rev-vdW-DF2": [7.6, 8.3, 8.8], "r²SCAN+rVV10": [7.2, 8.0, 8.6], "optB88-vdW": [6.7, 7.6, 8.2], "RPBE": [4.3, 5.6, 6.5], "range": [3.3, 2.7, 2.3], "range_without_RPBE": [0.9, 0.7, 0.6]}}, "from_the_gas": {"about": "Of an ideal gas that is trapped at every collision, and then either leaves or takes this step, on 15 sites a nm².", "collisions_per_site_and_s_at_10_Pa": [6900.0, 6300.0, 5800.0], "log10_chance_per_collision": {"rev-vdW-DF2": [-4.7, -4.5, -4.3], "r²SCAN+rVV10": [-4.9, -4.7, -4.5], "optB88-vdW": [-4.3, -4.1, -4.0], "RPBE": [-14.7, -12.8, -11.4], "range": [10.4, 8.7, 7.4], "range_without_RPBE": [0.6, 0.6, 0.5]}}}, "in_rev-vdW-DF2": {"apart": {"SiHCl3*": "no bond to the slab", "H*": "H to 1 Si"}, "along_the_path": {"before": {"eV_against_the_top_on_the_structures_mesh": -0.45, "parting_Si2–H3_Å": 1.48, "bonded": "no bond to the slab"}, "top": {"eV_against_the_top_on_the_structures_mesh": 0.0, "parting_Si2–H3_Å": 1.63, "bonded": "Si to 1 Ni; H to 1 Ni"}, "after": {"eV_against_the_top_on_the_structures_mesh": -0.24, "parting_Si2–H3_Å": 2.29, "bonded": "Si to 1 Ni; H to 1 Ni and 1 Si"}}, "at_the_top": {"bonds_to_the_slab_Å": {"Si2–Ni(s)": [2.65], "H3–Ni(s)": [1.58]}, "own_bonds_Å": {"Cl1–Si2": 2.06, "Si2–H3": 1.63, "Si2–Cl4": 2.06, "Si2–Cl5": 2.06}, "bader_charge_e": -0.13, "bader_charges_e": {"Cl1": -0.73, "Si2": 2.54, "H3": -0.5, "Cl4": -0.72, "Cl5": -0.72}, "work_function_eV": {"the_layer_alone": 4.85, "with_it": 4.94}, "wavenumbers_cm-1": "111i 24 29 36 91 110 162 173 203 396 474 538 545 1038 1596", "structure_Å": "Cl1 0.00 0.00 3.00; Si2 2.00 0.02 2.49; H3 2.05 1.14 1.31; Cl4 2.72 -1.88 2.83; Cl5 2.99 1.24 3.83; Ni(s) 2.28 0.46 -0.10"}}, "notes": ["SiHCl3* is taken as it lands from the gas, with no full bond from its Si to the slab. A form with one may be much lower, and may be the one in which it lands on another face.", "In RPBE the reactant lies above the free molecule at this structure, so barriers and rates from that state mean little there."], "run_times": ["a search for a fragment's layers with the learned potential PET-MAD (111 atoms): 1,681 s on 16 vCPUs (AMD EPYC).", "anneals by molecular dynamics, and relaxations with a learned potential, and not DFT (93 atoms): 109 s on one shared H100.", "relaxations with a learned potential, and not DFT (93 atoms): 1 s on one shared H100.", "rev-vdW-DF2 relaxation of a slab in our DFT code, 3 runs (93 atoms): 52 to 58 s each on 16 vCPUs (AMD EPYC).", "rev-vdW-DF2 single point on a slab in our DFT code, with a search for lower electronic states, 3 runs (93 to 98 atoms): 19 to 381 s each on 16 vCPUs (AMD EPYC, Intel Xeon).", "a search for a fragment's poses with the learned potential PET-MAD (98 atoms): 601 s on 16 vCPUs (Intel Xeon).", "a search for a step's saddles with the learned potential PET-MAD (98 atoms): 1,466 s on 16 vCPUs (Intel Xeon).", "rev-vdW-DF2 search for a saddle and its ends in our DFT code, with the learned potential PET-MAD choosing the steps (98 atoms): 1,283 s on 16 vCPUs (Intel Xeon).", "r²SCAN+rVV10 single point on a slab in our DFT code, with a search for lower electronic states, 2 runs (93 to 98 atoms): 116 to 436 s each on 16 vCPUs (AMD EPYC, Intel Xeon).", "optB88-vdW single point on a slab in our DFT code, with a search for lower electronic states, 2 runs (93 to 98 atoms): 39 to 82 s each on 16 vCPUs (AMD EPYC).", "RPBE single point on a slab in our DFT code, with a search for lower electronic states, 2 runs (93 to 98 atoms): 47 to 73 s each on 16 vCPUs (AMD EPYC).", "rev-vdW-DF2 force constants of an adsorbate by finite differences in our DFT code (98 atoms): 660 s on 16 vCPUs (AMD EPYC)."]}